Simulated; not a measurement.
{"formula": "Mg5Au", "space_group": "Cmmm", "property": "optical response and colour of a metal", "method": {"name": "r²SCAN", "program": "dft", "known_error": "In our tests on 21 metals, its reflectance near 633 nm missed the measured one by 4 percentage points in the median, but by 19 to 28 in copper, TiN and AuAl₂, and in an earlier test by 38 in VN."}, "notes": ["The spectrum is that of independent particles, without local fields or spin–orbit coupling. The free electrons' damping isn't calculated, but taken as 0.1 eV. The transitions between bands are smeared by 0.1 eV, and their lifetimes, which would smooth peaks and dips, are left out.", "A reflectance is a flat surface's at normal incidence, and the colour is that of its mirror reflection in daylight. They and ε are means over polarisations. The film is free-standing and has that mean ε, and the sunlight is AM1.5G. The sphere is far smaller than the wavelength, and a value for a range is a mean over photon energy.", "The lowest plasmon is taken as the first energy at which ε₁ rises through zero with an ε₂ under 2, or under 5 if that zero is sharp. The strongest peak of energy loss can lie far higher. Over 8 eV ε₁ often grazes zero, so the plasmon can be many eV wide, and another zero could have counted. Its energy hasn't been tested against measurement."], "structure": {"cell": {"a": 4.046, "b": 13.341, "c": 4.46}, "sites": [["Mg", "2a", 0, 0, 0], ["Mg", "4i", 0, 0.3364, 0], ["Mg", "4j", 0, 0.1545, 0.5], ["Au", "2c", 0.5, 0, 0.5]], "relaxed_in": "r²SCAN", "starting_structure": "a calculated one from the Alexandria database"}, "values": {"unscreened_plasma_energy_of_free_electrons_eV": 7.05, "least_unscreened_plasma_energy_over_polarisations_eV": 6.61, "polarisation_of_plasmon_and_onset": "none, as they are those of the mean ε", "lowest_plasmon_eV": 10.64, "interband_onset_eV": null, "reflectance_percent": {"450 nm": 86, "550 nm": 83, "633 nm": 81, "650 nm": 80}, "permittivity_at_633_nm": {"ε1": -27, "ε2": 21}, "interband_ε2": {"0.5 eV": 84, "0.75 eV": 71, "1 eV": 41, "1.25 eV": 31, "1.5 eV": 32, "2 eV": 20, "3 eV": 3.9, "5 eV": 1.3}, "plasmonic_quality_−ε1/ε2_at_633_nm": 1.3, "colour_CIELAB": {"L*": 93, "a*": 0, "b*": -2, "C*": 3}, "sunlight_absorbed_by_an_opaque_piece_percent": 18, "daylight_through_a_10_nm_film_percent": 18, "width_of_hyperbolic_range_eV": 0.0, "absorption_of_a_small_sphere_in_water_um2_per_um3": {"400 to 700 nm": 6.9, "700 to 1350 nm": 2.4}, "mean_interband_ε2_from_800_to_2500_nm": 50}, "ground_state": {"method": "r²SCAN", "program": "dft", "energy_above_hull_meV_per_atom": 78, "magnetic_order": "none"}, "notes_on_the_results": {"notes": ["The free electrons' plasma energy is 7.05 eV (7.3 along a, 6.6 along b and 7.2 along c). With the transitions between bands, the lowest plasmon lies at 10.64 eV, where the mean ε₁ rises through zero and ε₂, with the free electrons' part, is 0.62.", "The mean ε₂ of the transitions between bands is already over 1 at 0.3 eV, the lowest energy that is looked at, so no onset is given. A clear window, in which it stays under 1 just above the plasmon, is looked for only where the plasmon lies under 5 eV.", "At 633 nm, depending on the polarisation, it reflects 81% along a, 83% along b and 77% along c, a contrast of 6 points.", "Between 0.5 and 5 eV, a small sphere of it in water absorbs with its most prominent peak at 4.86 eV, where its cross-section for each volume is 407 μm² per μm³ and ε is −3.5 + 1.1i for the polarisation that absorbs most. The sphere's plasmon needs ε₁ near −3.5 and a small ε₂.", "The remaining notes are on the crystal's structure and ground state.", "Another structure of this formula, one from Alexandria in space group Cmcm, lies 15 meV per atom below the crystal."]}, "run_times": {"this_property": ["r²SCAN single point with independent-particle optics (6 atoms, 480 k-points, 240-point k-mesh for the optics, 72 bands, k·p interpolation between the k-points): 67 s on 4 vCPUs (Intel Xeon)."]}}